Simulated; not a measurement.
{"formula": "Ba6InN", "space_group": "C2/m", "property": "magnetic ground state among collinear orders", "method": {"name": "r²SCAN+rVV10", "program": "dft", "known_error": "On metals with no moment on V to Ni or in an f shell in our tests, it told rightly whether a magnet has a net moment or is an antiferromagnet in 4 of 7, gave moments to 7 of 18 that have no magnetic order, and made weak magnets' moments several times too large. Its competing phases and elements may have used any of our builds. Put on one zero, their energies agreed within 0.13 meV per atom in nine of ten, but about one magnetic run in fifty ended in another state."}, "notes": ["The moments are spins alone, and a site's is that within a sphere whose radius is about 0.4 of its atom's shortest bond.", "A label such as Ba1 counts that element's sites, in the structure's order.", "The polarisation is averaged over about 0.1 eV.", "r²SCAN+rVV10 can give a metal moments that are too large, or that the real one lacks, and can choose the wrong order."], "caution": "Some of these results are doubtful; see the notes after them.", "values": {"magnetic_order": "ferromagnetic", "kind_of_order_is_decided_in_this_method": false, "net_moment_μB_per_formula_unit": 1.99, "magnetisation_T": 0.069, "site_moments_μB": {"Ba1": 0.07, "Ba2": 0.04, "In": -0.29}, "spin_polarisation_at_fermi_level_percent": 85, "list_of_orders": [{"order": "parallel spins", "energy_meV_per_magnetic_atom": 0}, {"order": "spins opposed in none of the In–In pairs at 7.08 Å and 1/4 at 7.11 Å", "energy_meV_per_magnetic_atom": 35}, {"order": "spins opposed in all of the In–In pairs at 7.08 Å and none at 7.11 Å", "energy_meV_per_magnetic_atom": 42}, {"order": "spins opposed in none of the In–In pairs at 7.08 Å and all at 7.11 Å (0.2 μB on In)", "energy_meV_per_magnetic_atom": 49}]}, "structure": {"cell": {"a": 9.111, "b": 10.909, "c": 7.079, "beta": 106.38}, "sites": [["Ba", "4i", 0.2189, 0, 0.5663], ["Ba", "8j", 0.11, 0.3301, 0.7808], ["In", "2a", 0, 0, 0], ["N", "2d", 0, 0.5, 0.5]], "relaxed_in": "r²SCAN+rVV10", "starting_structure": "a calculated one from the Alexandria database"}, "ground_state": {"method": "r²SCAN+rVV10", "program": "dft", "energy_above_hull_meV_per_atom": 55}, "notes_on_the_results": {"notes": ["By their coarse meshes of k-points, the list's energies can be several meV off.", "The crystal's structure is within 0.1 Å of space group R-3m.", "The crystal's strongest bonds, judged by their lengths, formed layers before its relaxation, and now form a three-dimensional network.", "The magnetic order is undecided, since a rougher run with opposed spins, which are slight within the atomic spheres, ended near or below parallel spins and wasn't followed up. The values are for the lowest of the other states.", "No state is clearly lower than this one, of those found from 12 collinear starts. The list's distances and energies, per In, are from rougher runs with fewer k-points, on the structure relaxed from parallel spins. With the two compared states relaxed and with the full k-points, the best other state lies 7.6 meV per In higher. Most of the moment lies outside the spheres of the atoms that count as magnetic, so these energies aren't couplings between those atoms' spins. The best other state turns over less often than the simplest orders do, as with two layers up and two down, or unevenly, as with one spin in four. Against parallel spins, the lowest of the simplest lies at +35 meV per In with the full k-points. The list leaves out further states, from +51 up. One rougher run, whose opposed spins are slight within the atomic spheres, ended 1.9 meV per In above parallel spins, and isn't counted among the other states. So parallel spins may lead by less or not at all.", "The best other state, which lay at +35 meV per In in the rougher runs, has relaxed into a structure that differs from the ground state's by a strain of up to 2.4% and shifts of up to 0.18 Å. A start with parallel spins that is relaxed from there reaches no clearly lower form.", "The minority spin has a gap of 0.14 eV, with the Fermi level within 0.05 eV of its upper edge."]}}